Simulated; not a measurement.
{"material": "amorphous SiO₂/largely crystalline HfO₂ with an oxide layer of 75% Ce and 25% Gd", "family": "dipole layers between amorphous silica and largely crystalline hafnia", "design": {"dopant": "Ce", "codopant": "Gd", "share": 25}, "added_cations_1e14_per_cm2": {"Ce": 5.44, "Gd": 1.81}, "method": "Learned potentials made this structure. NEP89 quenched the two films, and PET-MAD relaxed them, and then, with every mass set to 25 u, melted the middle of the stack at 5000 K, held it at 3200 K for 4.5 ps, cooled it to 1400 K in 9 ps and then to 100 K, and relaxed it. r²SCAN in VASP at 420 eV (PAW, Γ point, dipole correction) then relaxed it for up to 12 steps, towards 0.12 eV/Å. Atoms tagged 0 stayed where the potentials put them, and those tagged 2 moved as one body. A threshold shift is the vacuum step of a blank, which is the same stack with a layer of HfO₂, less this stack's. The learned potential is poor for open 4f shells, so it melted Y in place of Gd, and only the DFT relaxation tells the two apart. There Gd is trivalent, with its 4f electrons held in the core, so their levels are left out of the gap. Our DFT code has no PAW file of Eu, Gd or Yb with 4f in the core, so VASP calculated these cells. The undoped ones are our DFT code's.", "check_against_measurements": "This method missed its check: for six elements, differences between mean shifts were 0.32 V off, where 0.25 was allowed and predicting no change gives 0.44. That supports a large change's direction, and not its size. The other quantities are unchecked. No measured shift was compared for Ce. Measured with Gd alone, in other stacks: about −0.35 V from a cap of unknown dose, though +0.11 V without the gate's silicon overlayer (Caraveo-Frescas et al., Applied Physics Letters, 2012).", "limits": "There is no silicon channel, gate metal or fixed charge, and the layer was put at the interface by hand. The potentials have no explicit long-range electrostatics. PET-MAD's energies favour large dipoles more than r²SCAN's do, so it probably exaggerates differences between layers. The slab's free faces can set its gap. The melt's height is fixed by an assumed volume for each oxide, which the added thickness mostly repeats.", "note": "This is one small glass. Its step scatters from glass to glass by 0.6 to 1.2 V, depending on the layer, so only the mean of many is a prediction. A state's shares are of its weight inside VASP's PAW spheres, and another division would give other shares.", "zero_of_the_shifts": "The blank only adds HfO₂ to HfO₂, which should shift nothing, yet its vacuum step lies 0.26 ± 0.05 V from that of the stack with no layer, for an unknown cause. So the zero of these shifts is unsure by about that much, and those from the blank were mostly more negative than the measured ones.", "threshold_shift_of_all_cells_V": {"mean": -0.508, "standard_error": 0.065, "cells": 121, "mean_from_the_stack_with_no_layer": -0.233}, "r2SCAN": {"vacuum_step_hafnia_less_silica_eV": -0.517, "slab_gap_eV": 1.579, "highest_filled_state_shares": {"O": 0.78, "Si": 0.0, "Hf": 0.03, "Ce": 0.18, "Gd": 0.01}, "lowest_empty_state_shares": {"O": 0.0, "Si": 0.0, "Hf": 0.0, "Ce": 0.99, "Gd": 0.0}, "threshold_shift_V": -0.451, "largest_force_left_eV_per_angstrom": 1.023, "dopants": {"Ce": {"effective_coordination_number": 4.42, "oxygen_bond_angstrom": 2.18, "share_of_its_oxygens_on_Si": 0.39, "share_of_its_oxygens_on_Hf": 0.68}, "Gd": {"effective_coordination_number": 5.17, "oxygen_bond_angstrom": 2.302, "share_of_its_oxygens_on_Si": 0.36, "share_of_its_oxygens_on_Hf": 0.55}}, "Si_O_Si_bridges": 40, "oxygens_on_one_Si": 16, "O_O_bonds": 0}, "structure_from_the_learned_potentials": {"cell_angstrom": [10.5, 10.5, 30.0], "elements": "O O O Si O O Si O O Si Si Si O O Si Si O Si O Si O Si Si Si O O Si O Si O O O Si Si O O Si O O Si O O Si O O O O O O O O O O Si O Si Si O O Si O O O O O O O O Si O O O O Hf Hf O O O O O O O O Hf Hf O O Hf O O O Hf O O O O Hf Hf O O O O Hf O Hf O O O Hf O Hf Hf O O O O O Hf Hf Hf O O O Hf Hf O O Hf O Hf O O O Hf O Hf O O O O Hf O Hf O O Ce O O O O O O Ce O O Ce Gd O Gd O O O Ce O Ce Ce O", "tags": "01101111001111000100001000001101110101111011110100001100111001111000101021211221222121121211111111222211122221221211122112212211122222112112221111111111111111111111111", "positions_angstrom": [[9.99, 1.163, 5.631], [0.663, 2.367, 12.678], [5.543, 4.477, 12.711], [6.334, 0.602, 7.421], [1.083, 9.292, 10.857], [7.978, 4.004, 13.369], [6.832, 3.582, 12.284], [0.758, 7.576, 12.955], [8.33, 4.993, 8.124], [7.31, 4.896, 9.388], [0.904, 3.118, 9.117], [5.89, 9.41, 9.601], [9.491, 8.625, 9.57], [10.26, 4.068, 9.811], [10.016, 8.405, 8.012], [2.273, 7.023, 7.241], [2.165, 5.665, 6.343], [8.37, 7.817, 10.533], [5.89, 4.426, 8.708], [10.462, 2.546, 6.42], [2.137, 4.033, 8.413], [7.879, 7.685, 6.198], [9.147, 5.058, 13.715], [8.198, 4.75, 6.507], [9.816, 9.944, 7.511], [5.176, 10.099, 6.869], [4.969, 8.501, 7.091], [7.59, 0.715, 6.403], [4.012, 4.513, 12.239], [7.837, 6.323, 10.121], [8.616, 7.689, 7.636], [1.812, 4.908, 10.864], [0.214, 5.171, 10.918], [1.133, 7.792, 11.402], [2.608, 6.528, 8.766], [7.337, 3.921, 10.722], [9.007, 10.452, 6.186], [9.988, 5.115, 12.315], [2.679, 7.349, 11.195], [1.897, 10.484, 13.745], [10.142, 4.474, 14.858], [3.49, 7.952, 6.647], [4.077, 8.838, 15.152], [8.983, 8.265, 11.966], [2.028, 5.647, 16.659], [3.84, 9.092, 16.81], [8.546, 9.016, 5.434], [6.397, 2.074, 12.556], [6.987, 0.029, 8.786], [0.841, 7.789, 7.291], [8.214, 6.169, 5.664], [1.482, 3.083, 6.06], [5.022, 10.234, 10.623], [5.068, 8.357, 17.724], [6.249, 7.796, 6.353], [5.566, 3.624, 7.309], [2.884, 6.032, 10.282], [6.95, 8.63, 10.547], [1.491, 2.069, 10.246], [2.477, 4.132, 6.828], [10.492, 2.224, 8.003], [3.041, 5.241, 13.306], [5.15, 10.029, 14.727], [4.216, 5.292, 10.774], [2.705, 9.16, 14.269], [5.664, 2.043, 7.621], [4.088, 3.887, 6.68], [4.992, 8.235, 8.68], [2.043, 2.134, 11.872], [6.736, 4.058, 6.26], [0.213, 6.742, 10.479], [9.41, 3.754, 6.077], [3.597, 0.374, 22.552], [8.664, 0.32, 20.42], [2.185, 5.631, 23.037], [2.599, 4.107, 18.787], [10.028, 9.265, 20.063], [8.805, 2.132, 24.516], [8.807, 9.128, 24.518], [2.448, 5.593, 20.926], [1.07, 0.381, 22.751], [6.321, 3.882, 22.752], [0.748, 9.132, 24.563], [9.506, 8.446, 13.986], [10.101, 0.38, 24.144], [2.468, 2.331, 20.753], [8.862, 8.928, 16.024], [2.186, 9.131, 23.037], [8.855, 1.216, 15.638], [8.806, 5.632, 24.519], [3.384, 3.007, 12.011], [9.005, 3.783, 20.432], [2.166, 1.113, 14.88], [2.515, 9.038, 20.847], [5.003, 5.736, 20.435], [10.323, 7.121, 18.567], [3.778, 5.033, 17.23], [1.176, 2.346, 18.937], [8.849, 7.375, 22.559], [3.556, 9.129, 24.51], [8.849, 0.376, 22.56], [0.747, 2.132, 24.564], [7.349, 10.288, 15.791], [4.389, 1.288, 18.212], [3.935, 3.902, 20.413], [6.322, 0.383, 22.751], [3.596, 3.878, 22.554], [1.068, 3.881, 22.749], [4.849, 7.381, 24.138], [6.268, 1.516, 16.542], [7.437, 9.132, 23.044], [2.184, 2.132, 23.036], [7.669, 9.084, 20.997], [5.995, 2.131, 24.565], [7.623, 3.712, 18.951], [10.104, 1.826, 20.071], [10.431, 4.021, 18.913], [4.848, 0.38, 24.137], [10.101, 3.88, 24.143], [1.055, 5.643, 19.3], [1.962, 0.442, 18.885], [1.07, 7.38, 22.75], [6.322, 7.382, 22.753], [3.726, 7.325, 20.444], [4.849, 3.881, 24.138], [5.996, 5.63, 24.566], [0.968, 2.248, 16.98], [6.602, 5.529, 19.008], [5.122, 2.223, 20.418], [7.436, 2.132, 23.043], [3.554, 2.129, 24.507], [3.556, 5.632, 24.508], [0.749, 5.63, 24.563], [10.101, 7.38, 24.143], [10.192, 5.748, 20.755], [8.972, 7.469, 20.395], [3.598, 7.377, 22.552], [4.76, 8.785, 19.294], [2.472, 7.148, 18.921], [8.846, 3.879, 22.56], [7.436, 5.632, 23.045], [5.995, 9.133, 24.565], [6.323, 2.119, 18.612], [7.7, 7.249, 18.887], [7.74, 9.692, 13.923], [8.742, 6.898, 16.782], [0.322, 7.558, 15.461], [7.396, 5.493, 17.049], [0.28, 10.176, 13.623], [5.121, 4.046, 18.548], [8.32, 0.629, 11.343], [4.12, 7.247, 15.032], [1.935, 6.493, 14.635], [2.446, 0.588, 12.318], [8.657, 6.54, 14.214], [4.126, 1.523, 16.077], [1.218, 8.934, 18.798], [4.052, 3.586, 15.952], [6.378, 0.032, 12.334], [7.768, 2.151, 21.006], [7.495, 0.569, 18.836], [7.679, 5.525, 20.832], [10.495, 2.245, 15.116], [4.989, 6.69, 17.807], [10.138, 0.238, 11.177], [3.764, 0.444, 20.184], [6.403, 8.841, 16.978]]}, "structure_after_r2SCAN": {"cell_angstrom": [10.5, 10.5, 30.0], "elements": "O O O Si O O Si O O Si Si Si O O Si Si O Si O Si O Si Si Si O O Si O Si O O O Si Si O O Si O O Si O O Si O O O O O O O O O O Si O Si Si O O Si O O O O O O O O Si O O O O Hf Hf O O O O O O O O Hf Hf O O Hf O O O Hf O O O O Hf Hf O O O O Hf O Hf O O O Hf O Hf Hf O O O O O Hf Hf Hf O O O Hf Hf O O Hf O Hf O O O Hf O Hf O O O O Hf O Hf O O Ce O O O O O O Ce O O Ce Gd O Gd O O O Ce O Ce Ce O", "tags": "01101111001111000100001000001101110101111011110100001100111001111000101021211221222121121211111111222211122221221211122112212211122222112112221111111111111111111111111", "positions_angstrom": [[9.99, 1.163, 5.631], [1.074, 2.435, 12.641], [5.742, 4.336, 12.569], [6.334, 0.602, 7.421], [1.28, 9.194, 10.499], [8.208, 4.113, 13.205], [7.071, 3.485, 12.213], [0.851, 7.693, 12.776], [8.33, 4.993, 8.124], [7.31, 4.896, 9.388], [0.927, 3.09, 9.084], [5.899, 9.418, 9.616], [9.526, 8.575, 9.581], [10.33, 4.021, 9.855], [10.016, 8.405, 8.012], [2.273, 7.023, 7.241], [2.165, 5.665, 6.343], [8.397, 7.8, 10.559], [5.89, 4.426, 8.708], [10.462, 2.546, 6.42], [2.137, 4.033, 8.413], [7.879, 7.685, 6.198], [9.408, 5.06, 13.651], [8.198, 4.75, 6.507], [9.816, 9.944, 7.511], [5.176, 10.099, 6.869], [4.969, 8.501, 7.091], [7.59, 0.715, 6.403], [4.239, 4.359, 12.056], [7.873, 6.284, 10.187], [8.616, 7.689, 7.636], [1.989, 4.837, 10.781], [0.406, 5.124, 10.891], [1.27, 7.777, 11.23], [2.608, 6.528, 8.766], [7.45, 3.808, 10.619], [9.007, 10.452, 6.186], [10.394, 5.076, 12.377], [2.811, 7.247, 11.227], [2.188, 10.404, 13.47], [10.279, 4.516, 14.895], [3.49, 7.952, 6.647], [4.392, 8.773, 14.674], [8.972, 8.36, 11.983], [2.549, 5.539, 16.178], [4.1, 8.884, 16.342], [8.546, 9.016, 5.434], [6.776, 1.975, 12.664], [6.987, 0.029, 8.786], [0.841, 7.789, 7.291], [8.214, 6.169, 5.664], [1.482, 3.083, 6.06], [5.136, 10.244, 10.711], [5.393, 8.249, 17.268], [6.249, 7.796, 6.353], [5.566, 3.624, 7.309], [3.034, 5.988, 10.229], [6.986, 8.597, 10.495], [1.563, 1.999, 10.129], [2.477, 4.132, 6.828], [10.492, 2.224, 8.003], [3.225, 4.914, 13.178], [5.317, 10.026, 14.248], [4.399, 5.294, 10.679], [2.956, 9.025, 13.863], [5.664, 2.043, 7.621], [4.088, 3.887, 6.68], [4.992, 8.235, 8.68], [2.295, 2.077, 11.661], [6.736, 4.058, 6.26], [0.324, 6.675, 10.412], [9.41, 3.754, 6.077], [4.078, 0.203, 22.045], [9.226, 0.111, 19.912], [2.665, 5.46, 22.53], [3.096, 4.027, 18.341], [10.449, 9.078, 19.332], [9.286, 1.961, 24.01], [9.288, 8.957, 24.011], [2.878, 5.45, 20.436], [1.55, 0.21, 22.245], [6.801, 3.711, 22.245], [1.228, 8.961, 24.057], [9.799, 8.55, 13.964], [10.582, 0.209, 23.637], [2.877, 2.186, 20.229], [9.366, 8.704, 16.067], [2.666, 8.96, 22.53], [9.783, 1.047, 15.999], [9.287, 5.461, 24.012], [3.697, 2.864, 11.626], [9.496, 3.635, 19.941], [2.599, 0.961, 14.6], [3.043, 8.905, 20.478], [5.385, 5.608, 19.94], [10.67, 6.815, 18.081], [4.255, 4.832, 16.77], [1.688, 2.167, 18.519], [9.329, 7.204, 22.053], [4.036, 8.958, 24.003], [9.33, 0.205, 22.054], [1.227, 1.961, 24.058], [8.088, 10.341, 16.108], [4.912, 1.031, 17.833], [4.395, 3.749, 19.957], [6.802, 0.212, 22.245], [4.076, 3.707, 22.047], [1.548, 3.71, 22.242], [5.329, 7.21, 23.632], [6.817, 1.501, 16.283], [7.918, 8.961, 22.538], [2.664, 1.961, 22.53], [8.196, 8.922, 20.493], [6.475, 1.96, 24.058], [8.105, 3.608, 18.497], [10.551, 1.684, 19.604], [10.927, 3.832, 18.44], [5.329, 0.209, 23.63], [10.582, 3.709, 23.636], [1.524, 5.481, 18.842], [2.223, 0.208, 18.336], [1.551, 7.209, 22.244], [6.803, 7.211, 22.247], [4.047, 7.197, 19.94], [5.329, 3.71, 23.631], [6.476, 5.46, 24.059], [2.023, 2.479, 16.526], [6.985, 5.38, 18.617], [5.517, 2.063, 20.032], [7.916, 1.961, 22.537], [4.034, 1.958, 24.0], [4.036, 5.461, 24.002], [1.229, 5.459, 24.057], [10.582, 7.209, 23.636], [10.637, 5.547, 20.27], [9.436, 7.305, 19.885], [4.078, 7.206, 22.045], [5.109, 8.637, 18.848], [2.71, 7.148, 18.467], [9.327, 3.708, 22.054], [7.917, 5.461, 22.539], [6.476, 8.962, 24.058], [6.823, 2.003, 18.423], [8.106, 7.043, 18.439], [8.266, 9.929, 14.104], [9.129, 6.477, 16.428], [0.942, 7.742, 15.372], [7.553, 5.31, 16.617], [0.556, 10.208, 13.436], [5.59, 3.822, 18.122], [8.548, 0.672, 11.102], [4.548, 7.211, 14.426], [2.331, 6.527, 14.24], [2.595, 0.497, 12.004], [9.025, 6.599, 14.081], [4.674, 1.395, 15.708], [1.346, 8.694, 17.573], [4.592, 3.437, 15.468], [6.731, -0.105, 12.356], [8.154, 1.941, 20.408], [8.095, 0.388, 18.257], [8.126, 5.354, 20.377], [11.077, 2.316, 14.989], [5.296, 6.584, 17.357], [10.348, 0.167, 11.024], [4.058, 0.182, 19.66], [6.683, 8.918, 16.619]]}, "run_times": ["melt and quench of 2 cells with the learned potential PET-MAD, 64 runs (167 atoms): 2,707 to 6,148 s each on 4 vCPUs (AMD EPYC, Intel Xeon).", "r²SCAN relaxation in VASP, 127 runs (167 atoms): 1,610 to 22,745 s each on 16 vCPUs (AMD EPYC, Intel Xeon).", "HSE06 single point in VASP, 4 runs (167 atoms): 1,684 to 2,945 s each on 16 vCPUs (AMD EPYC, Intel Xeon).", "r²SCAN relaxation in VASP, with no result as it passed its time limit: 24,004 s on 16 vCPUs (Intel Xeon)."]}